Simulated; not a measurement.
{"formula": "GaAlN2", "space_group": "P-4m2", "property": "relaxed structure and formation energy", "method": {"name": "r²SCAN", "program": "dft", "known_error": "On compounds other than oxides and halides in our tests, it missed measured formation enthalpies by 0.06 eV per atom and volumes by 1.6% on average. Its competing phases and elements may have used one too. Put on one zero, their energies agreed within 0.13 meV per atom in nine of ten, but about one magnetic run in fifty ended in another state."}, "notes": ["A learned potential took the relaxation's first steps, and DFT finished it. No distortion of lower symmetry was looked for, except any that an order of spins or orbitals brings, so the crystal may be unstable against one.", "The hull is built from a list of measured and predicted phases of these elements, in the same method. Most of those were relaxed by a learned potential and then loosely by DFT, which in a few left the potential's cell as it was.", "The formation energy is relative to α-Ga, fcc Al and N₂ molecules.", "The relaxed crystal is itself among the listed phases, one from the Materials Project.", "The gap in r²SCAN is typically 20 to 30% too narrow, by our tests."], "values": {"formation_energy_eV_per_atom": -1.126, "energy_above_hull_meV_per_atom": 16, "cohesive_energy_eV_per_atom": 5.13, "band_gap_eV": 3.37, "gap_is_direct": true, "least_direct_gap_eV": 3.37, "density_g_per_cm3": 4.75, "volume_Å3_per_atom": 10.89, "magnetic_order": "none", "dimensions_of_bonding": 3, "is_polar": false, "nearest_neighbours_Å": {"Al–N": 1.89, "Ga–N": 1.95}, "neighbours": {"Ga": "4 N at 1.95 Å [GaN₄ tetrahedron]", "Al": "4 N at 1.89 Å [AlN₄ tetrahedron]", "N": "2 Al at 1.89 Å and 2 Ga at 1.95 Å"}, "shortest_distances_of_other_pairs_Å": {"Ga–Al": 3.13, "Ga–Ga": 3.14, "Al–Al": 3.14}, "lowest_mixture_of_other_formulas": [{"formula": "AlN", "space_group": "P6_3mc", "share_of_atoms": 0.5, "formation_energy_eV_per_atom": -1.631, "structure_is_from": "the Materials Project"}, {"formula": "GaN", "space_group": "P6_3mc", "share_of_atoms": 0.5, "formation_energy_eV_per_atom": -0.653, "structure_is_from": "the Materials Project"}], "energy_above_that_mixture_meV_per_atom": 16}, "structure": {"cell": {"a": 3.139, "c": 4.423}, "sites": [["Ga", "1a", 0, 0, 0], ["Al", "1c", 0.5, 0.5, 0.5], ["N", "2g", 0, 0.5, 0.2609]], "relaxed_in": "r²SCAN", "before_relaxation": {"source": "a calculated one from the Open Quantum Materials Database", "space_group": "P-4m2", "cell": {"a": 3.144, "c": 4.44}, "sites": [["Ga", "1a", 0, 0, 0], ["Al", "1c", 0.5, 0.5, 0.5], ["N", "2g", 0, 0.5, 0.2617]]}}, "notes_on_the_results": {"notes": ["Through its 4 N, Ga shares corners with 4 Ga (Ga–N–Ga 107°) and 8 Al. Through its 4 N, Al shares corners with 8 Ga and 4 Al (Al–N–Al 112°).", "Another structure of this formula, one from the Materials Project in space group P3m1, lies 8 meV per atom below the crystal. That structure has a formation energy of −1.134 eV per atom and 10.9 Å³ per atom, and is listed with 4 atoms in its primitive cell. On its own mesh of k-points, that structure's gap is 3.4 eV in r²SCAN.", "No moments survive from a start with parallel spins.", "The band gap is direct, at Γ."]}, "run_times": {"relaxation_and_ground_state": ["The learned potential PET-MAD, first guess at the structure, which DFT may not use (4 atoms): 12 s on 4 vCPUs (AMD EPYC).", "r²SCAN single point, 2 runs (4 atoms): 5 s (192 k-points, spin-polarised) and 5 s (864 k-points) on 4 vCPUs (AMD EPYC).", "r²SCAN relaxation (4 atoms, 192 k-points, 5 steps): 5 s on 4 vCPUs (AMD EPYC).", "r²SCAN single point with band energies, 2 runs (4 atoms, 192 k-points): 5 s (bands at 144 k-points) and 5 s (bands at 3 k-points) on 4 vCPUs (AMD EPYC).", "Together these used 2.5 vCPU-minutes."]}}